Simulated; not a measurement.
{"formula": "Mn3Co", "space_group": "P-1", "property": "relaxed structure and formation energy", "method": {"name": "r²SCAN", "program": "dft", "known_error": "On magnetic metals in our tests, it missed measured formation enthalpies by 0.08 eV per atom and volumes by 2% on average. Its competing phases and elements may have used any of our builds. Put on one zero, their energies agreed within 0.13 meV per atom in nine of ten, but about one magnetic run in fifty ended in another state."}, "notes": ["A learned potential took the relaxation's first steps, and DFT finished it. No distortion of lower symmetry was looked for, except any that an order of spins or orbitals brings, so the crystal may be unstable against one.", "The hull is built from a list of measured and predicted phases of these elements, in the same method. Most of those were relaxed by a learned potential and then loosely by DFT, which in a few left the potential's cell as it was.", "In our tests the cohesive energies of 22 transition metals missed by 0.4 eV per atom on average, and a compound carries its elements' errors in proportion.", "The states at the Fermi level are averaged over about 0.1 eV.", "A label such as Mn1 counts that element's sites, in the structure's order.", "The formation energy is relative to antiferromagnetic δ-Mn (lower in r²SCAN than its usual form) and ferromagnetic fcc Co (lower in r²SCAN than its usual form).", "r²SCAN puts the magnetic metals Cr, Fe and Co too low in energy beside many of their compounds, so one that has been made can seem unstable, most of all where that element is among its competing phases. In our tests, the formation energies of CoSb, Co₂P, Zr₂Co, HfCo₂, FeGe, FeSi and Cr₃Si lay about 0.1 to 0.2 eV per atom above measured ones, but those of Pt's alloys with Cr or Fe (CrPt₃, FePt, FePt₃ and Fe₃Pt) lay about as far below.", "r²SCAN can give a metal moments that are too large, or that the real one lacks, and can choose the wrong order.", "r²SCAN's large moments on Mn made several metals' volumes over 5% too large in our tests."], "caution": "Some of these results are doubtful; see the notes after them.", "structure": {"cell": {"a": 5.133, "b": 5.135, "c": 6.533, "alpha": 100.81, "beta": 93.08, "gamma": 111.86}, "sites": [["Mn", "1a", 0, 0, 0], ["Mn", "1c", 0, 0.5, 0], ["Mn", "1d", 0.5, 0, 0], ["Mn", "2i", 0.1632, 0.1756, 0.6665], ["Mn", "2i", 0.3392, 0.8253, 0.3345], ["Mn", "2i", 0.3423, 0.332, 0.33], ["Co", "1e", 0.5, 0.5, 0], ["Co", "2i", 0.1626, 0.6703, 0.6675]], "relaxed_in": "r²SCAN", "before_relaxation": {"source": "a calculated one from the Open Quantum Materials Database", "space_group": "P1", "cell": {"a": 4.652, "b": 4.655, "c": 6.526, "alpha": 95.93, "beta": 95.64, "gamma": 115.65}, "sites": [["Mn", "1a", 0, 0, 0], ["Mn", "1a", 0.0254, 0.5242, 0.1117], ["Mn", "1a", 0.1929, 0.6959, 0.7749], ["Mn", "1a", 0.3272, 0.3354, 0.3306], ["Mn", "1a", 0.5308, 0.0313, 0.1104], ["Mn", "1a", 0.662, 0.6726, 0.6688], ["Mn", "1a", 0.692, 0.1956, 0.7731], ["Mn", "1a", 0.8324, 0.8409, 0.3308], ["Mn", "1a", 0.8616, 0.3597, 0.4391], ["Co", "1a", 0.1661, 0.1682, 0.6661], ["Co", "1a", 0.3576, 0.864, 0.441], ["Co", "1a", 0.4978, 0.5023, 0.9989]]}}, "values": {"formation_energy_eV_per_atom": -0.075, "energy_above_hull_meV_per_atom": 96, "cohesive_energy_eV_per_atom": 3.68, "band_gap_eV": 0.0, "states_at_fermi_level_per_eV_per_atom": 0.55, "unenhanced_sommerfeld_coefficient_mJ_per_K2_per_mol_of_atoms": 1.29, "density_g_per_cm3": 7.17, "volume_Å3_per_atom": 12.96, "magnetic_order": "antiferromagnetic", "kind_of_order_is_decided_in_this_method": true, "net_moment_μB_per_formula_unit": 0.0, "dimensions_of_bonding": 3, "is_polar": false, "nearest_neighbours_Å": {"Mn–Co": 2.53, "Mn–Mn": 2.53}, "neighbours": {"Mn1": "8 Mn (6 at 2.57 and 2 at 2.58 Å) and 4 Co (2 at 2.85 and 2 at 2.88 Å)", "Mn2 and Mn3": "4 Co at 2.56 to 2.57 Å and 8 Mn at 2.57 to 2.88 Å", "Mn4": "3 Co (1 at 2.54, 1 at 2.57 and 1 at 2.60 Å) and 9 Mn at 2.56 to 2.95 Å", "Mn5": "9 Mn (7 at 2.53 to 2.60 and 2 at 2.95 to 3.07 Å) and 4 Co at 2.55 to 2.89 Å", "Mn6": "4 Co (3 at 2.53 to 2.59 and 1 at 2.95 Å) and 10 Mn at 2.53 to 3.15 Å", "Co1": "12 Mn at 2.53 to 2.88 Å", "Co2": "11 Mn at 2.54 to 2.95 Å and 1 Co at 2.58 Å"}, "lowest_mixture_of_other_formulas": [{"formula": "Mn2Co", "space_group": "I4/mmm", "share_of_atoms": 0.75, "formation_energy_eV_per_atom": -0.227, "structure_is_from": "our own calculations"}, {"formula": "Mn", "share_of_atoms": 0.25}], "energy_above_that_mixture_meV_per_atom": 96}, "notes_on_the_results": {"notes": ["The crystal's relaxation moved far from the starting structure.", "The crystal's relaxation began in space group P1 with 12 atoms in the primitive cell, and ended within 0.03 Å of the higher symmetry of space group P-1.", "Another structure of this formula, one from the Materials Project in space group Cmcm, lies 32 meV per atom below the crystal. That structure has a formation energy of −0.106 eV per atom and 12.9 Å³ per atom, and is listed with 8 atoms in its primitive cell. On its own mesh of k-points, that structure's gap is zero in r²SCAN."]}, "run_times": {"relaxation_and_ground_state": ["The learned potential PET-OMat, first guess at the structure, which DFT may not use (12 atoms): 13 s on 4 vCPUs (AMD EPYC).", "r²SCAN single point, with its SCF unconverged (12 atoms, 75 k-points, spin-polarised): 7.9 min on 4 vCPUs (AMD EPYC).", "r²SCAN single point, with its SCF unconverged (12 atoms, 280 k-points, spin-polarised, light settings): 6.0 min on 16 vCPUs (AMD EPYC).", "r²SCAN single point (12 atoms, 75 k-points, spin-polarised): 2.8 min on 16 vCPUs (AMD EPYC).", "r²SCAN single point (12 atoms, 280 k-points, spin-polarised, light settings): 6.0 min on 32 vCPUs (AMD EPYC).", "r²SCAN relaxation, 5 runs (spin-polarised): from 36 s (12 atoms, 280 k-points, 2 steps) to 3.9 min (12 atoms, 320 k-points, 18 steps) on 16 vCPUs (AMD EPYC), summing to 10 min.", "r²SCAN single point, 75 runs (spin-polarised): from 17 s (12 atoms, 245 k-points, light settings) to 2.7 min (24 atoms, 126 k-points, light settings) on 16 vCPUs, summing to 62 min.", "r²SCAN single point with band energies, 2 runs (24 atoms, 320 k-points, bands at 194 k-points, spin-polarised): 2.0 to 2.3 min each on 16 vCPUs (AMD EPYC).", "Together these used 27 vCPU-hours."]}}